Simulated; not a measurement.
{"formula": "YbRu2Ge2", "space_group": "I4/mmm", "property": "core-level shift in X-ray photoemission", "of": {"line": "Ge 3d", "reference": "germanium, in space group 227"}, "method": {"name": "r²SCAN without spin–orbit coupling, with a core electron lifted to the Fermi level on one atom in a supercell of 30 atoms, and the valence electrons relaxed (ΔSCF). Our own script subtracts the reference crystal's result", "program": "VASP 6.6.1, with our DFT code and pydefect 0.10.1 for a charged supercell's images", "known_error": "Our only tests on magnets were ten lines of Fe, Co, Ni, NiO, Co₃Sn₂S₂, CuBi₂O₄ and VN (to which r²SCAN gives moments), of which divalent Cu's lay 1.5 eV below the measured one, and the others from 0.7 below to 0.4 above, while in ionic oxides without moments most lines were about 1 eV too high."}, "notes": ["The reference is counted from its valence band's top, so the shift is higher than it would be from its Fermi level, by up to its gap. The reference's hole is corrected for its periodic images, and that is subtracted with it.", "A positive shift is a higher binding energy than the reference's. The initial-state part is from the level's depth in the ground state, and the screening part is positive where the hole is screened less well than in the reference. Satellites, vibrations and surfaces are left out.", "The level's depth is from the crystal's own cell, and the screening part from two runs of the supercell with the same settings, with the hole and without. There the hole's atom is a species of its own, and the others may have softer PAW files.", "The reference was calculated at its measured structure.", "The remaining notes are on the crystal's structure and ground state.", "r²SCAN binds trivalent Yb too weakly, by about 0.6 eV for each Yb atom beyond its usual error, and divalent YbCl₂ by 0.4, in our tests against measurement. It also puts Yb's filled 4f levels too high, which narrows the gap of a compound of divalent Yb or closes it."], "caution": "The crystal's structure or ground state is in some doubt; see the notes after the results.", "structure": {"cell": {"a": 4.237, "c": 9.861}, "sites": [["Yb", "2a", 0, 0, 0], ["Ru", "4d", 0, 0.5, 0.25], ["Ge", "4e", 0, 0, 0.3685]], "relaxed_in": "r²SCAN", "starting_structure": "a calculated one from the Materials Project"}, "values": {"binding_energy_from_the_fermi_level_eV": 28.22, "binding_energy_shift_eV": -1.14, "initial_state_part_eV": -0.89, "screening_part_eV": -0.25, "counted_from": "the Fermi level", "reference_counted_from": "the valence band's top"}, "ground_state": {"method": "r²SCAN", "program": "our DFT code", "energy_above_hull_meV_per_atom": 0, "magnetic_order": "antiferromagnetic"}, "notes_on_the_results": {"notes": ["The spins were started in the crystal's antiferromagnetic order. The reference, germanium, is calculated with no moments allowed, so any shift includes what the moments themselves do.", "The f states of Yb are treated as ordinary bands, without spin–orbit coupling or a correction for their correlation. If they lie at the Fermi level, both the hole's screening and the energy, which is counted from there, are less sure than usual. This treatment puts Yb's 4f level so high that some semiconductors with Yb come out as metals. For the hole's screening alone, Yb is taken as divalent, with its 4f electrons held in the core.", "The remaining notes are on the crystal's structure and ground state.", "DFT often gives a metal weak moments that the real one lacks, so this one's may not be real.", "Spin–orbit coupling takes the ground state's density of states at the Fermi level from 1.13 to 1.65 per eV per atom. So large a change may come from a sharp peak, and is then unreliable.", "Spin–orbit coupling takes the ground state's largest spin moment from 0.30 to 0.20 μB."]}, "run_times": {"this_property": ["Our DFT code, r²SCAN DFPT permittivity and Born charges with their ground state (2 atoms, 9×9×9 k-mesh, 9×9×9 k-mesh for the density and further k-points of its own for the field's response): 6 s on 4 vCPUs (AMD EPYC).", "pydefect, image-charge correction: 3 s on 4 vCPUs (AMD EPYC).", "Its runs, timed or not, include those on its reference."]}}